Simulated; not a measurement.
{"formula": "NaCo(SO4)2", "space_group": "C2/m", "property": "altermagnetism and spin splitting", "method": {"name": "r²SCAN+U (U = 2.3 eV on Co)", "program": "dft", "known_error": "Its classing of a given order agreed with a second analysis for all 137 antiferromagnets in our tests, so it is as sure as the calculated order and structure."}, "notes": ["These values belong to the calculated collinear order, which may well not be the real one, and another order would have others.", "In the calculated order, spins are opposed in half of the Co–Co pairs at 4.75 Å and in all at 5.19 Å. The real crystal's pattern can be another.", "The remaining notes are on the crystal's structure and ground state.", "In our tests on oxides, the gap in r²SCAN with a U missed measured ones by 0.5 eV on average, and was about as often too wide as too narrow.", "r²SCAN+U can choose the wrong magnetic order, or give one to a crystal that really has none."], "structure": {"cell": {"a": 7.946, "b": 5.191, "c": 7.025, "beta": 92.21}, "sites": [["Na", "2a", 0, 0, 0], ["Co", "2c", 0, 0, 0.5], ["S", "4i", 0.361, 0, 0.719], ["O", "4i", 0.2423, 0, 0.5505], ["O", "4i", 0.2813, 0, 0.8995], ["O", "8j", 0.0294, 0.2665, 0.2954]], "relaxed_in": "r²SCAN+U (U = 2.3 eV on Co)", "starting_structure": "a calculated one, made by putting other elements into a structure from the Materials Project or the Crystallography Open Database and relaxing it with the learned potential PET-OMat"}, "values": {"is_altermagnet": false, "largest_spin_moment_within_a_sphere_μB": 3.03}, "ground_state": {"method": "r²SCAN+U", "program": "dft", "energy_above_hull_meV_per_atom": 13, "magnetic_order": "antiferromagnetic", "kind_of_order_is_decided_in_this_method": false}, "notes_on_the_results": {"notes": ["It isn't an altermagnet, since a translation takes one spin's atoms to the other's, which makes the two spins' bands the same at every k-point. None of the orders that were searched is one."]}}